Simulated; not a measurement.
{"formula": "CuCrO2", "space_group": "P6_3/mmc", "property": "dielectric response", "method": {"name": "r²SCAN+U (U = 1 eV on Cr) finite displacements for the vibrations and the Born charges, by forces and Berry phases, and HSE06 perturbation theory for the electronic permittivity, at 0 K, in its magnetic order and averaged over that order's domains", "program": "dft", "known_error": "In our tests of this method on magnetic insulators in which HSE06 gave a value, most of them with a U, the electronic permittivity was typically 5% from the measured one (12 crystals, whose mean errors reached 10%), and the static one typically 7% (15, many measured at room temperature, whose mean errors reached 21%)."}, "notes": ["The indices and the reflectance, at normal incidence, hold well below the gap and above the vibrations, and the polarisability is by Clausius and Mossotti's relation. A single permittivity is a mean over directions, and the single index and the reflectance follow from the mean electronic permittivity. The principal indices are listed lowest first, and the birefringence is their spread.", "Tensors have x along a and y in the plane of a and b, and a Born tensor is that of the atom at its site's listed position, with a row for each direction of the field.", "The listed frequencies are harmonic, at Γ and transverse, with each degenerate set given once. Stability away from Γ wasn't calculated.", "The remaining notes are on the crystal's structure and ground state.", "In our tests on oxides, the gap in r²SCAN with a U missed measured ones by 0.5 eV on average, and was about as often too wide as too narrow.", "r²SCAN+U can choose the wrong magnetic order, or give one to a crystal that really has none."], "caution": "Some of these results are doubtful; see the notes after them.", "values": {"static_permittivity": 8.44, "electronic_permittivity": 5.61, "ionic_permittivity": 2.82, "refractive_index": 2.37, "principal_refractive_indices": [2.184, 2.456, 2.456], "birefringence": 0.272, "reflectance_below_the_gap": 0.165, "electronic_polarisability_Å3_per_formula_unit": 6.3, "static_permittivity_tensor": [[9.66, 0, 0], [0, 9.66, 0], [0, 0, 5.98]], "electronic_permittivity_tensor": [[6.03, 0, 0], [0, 6.03, 0], [0, 0, 4.77]], "born_charges_e": [{"site": "Cu", "mean": 0.88, "tensor": [[0.58, 0, 0], [0, 0.58, 0], [0, 0, 1.47]]}, {"site": "Cr", "mean": 3.12, "tensor": [[3.65, 0, 0], [0, 3.65, 0], [0, 0, 2.07]]}, {"site": "O", "mean": -2.0, "tensor": [[-2.12, 0, 0], [0, -2.12, 0], [0, 0, -1.77]]}], "infrared_active_frequencies_cm-1": [145, 380, 506, 690], "permittivity_that_each_adds": [0.0, 0.01, 2.42, 0.4], "other_optical_frequencies_cm-1": [58, 110, 250, 263, 457, 474, 491, 703, 725, 745], "highest_polar_longitudinal_frequency_cm-1": 772}, "measured": ["Measured on CuCrO2 (3-layer polytype, R-3m): highest zone-centre phonon 703 cm⁻¹ (powder, Raman).", "Measured on CuCrO2 (3-layer polytype, R-3m): highest zone-centre phonon 702.7 cm⁻¹ (powder, Raman)."], "structure": {"cell": {"a": 2.972, "c": 11.398}, "sites": [["Cu", "2c", "1/3", "2/3", 0.25], ["Cr", "2a", 0, 0, 0], ["O", "4f", "1/3", "2/3", 0.0888]], "relaxed_in": "r²SCAN+U (U = 1 eV on Cr)", "starting_structure": "a measured one from the Crystallography Open Database"}, "ground_state": {"method": "r²SCAN+U", "program": "dft", "energy_above_hull_meV_per_atom": 0, "magnetic_order": "antiferromagnetic"}, "notes_on_the_results": {"notes": ["Perturbation theory here doesn't take r²SCAN with spin, so the electronic permittivity is HSE06's, on the same structure. The field's k-mesh was a little too coarse. So HSE06's response is corrected by half of the change that PBEsol+U shows from that mesh to a converged one, since HSE06's electronic permittivity changed by about that share in our tests. Uncorrected, the mean electronic permittivity is 5.57.", "Of the 2.82 that the ions add to the mean permittivity, 2.42 comes from the vibration at 506 cm⁻¹ (kinetic energy 68% O and 32% Cr) and 0.40 from that at 690 cm⁻¹ (78% O and 12% Cr). The polar vibrations' mean frequency, weighted by what each adds and taken over inverse squares, is 524 cm⁻¹.", "The lowest optical vibration's kinetic energy is 64% Cr and 36% O, and the highest one's 88% O and 12% Cu.", "The structure's symmetry forbids piezoelectricity.", "For comparison, the crystal was relaxed again and calculated wholly in PBEsol, with a U of 2.8 eV on Cr. Its volume there is 0.8% smaller. That gives a mean electronic permittivity of 7.64 and a static one of 10.3, with the lowest vibration at 57 cm⁻¹. That relaxation, and any run in PBEsol with phonons or Berry phases, count in this record's times, but not in its values.", "The remaining notes are on the crystal's structure and ground state.", "In its magnetic order, a distortion strains the crystal by up to 0.3% and shifts atoms by up to 0.02 Å, which is averaged out in the structure that is given."]}, "run_times": {"this_property": ["r²SCAN+U finite-difference Γ-point phonons with their ground state (32 atoms, 48 k-points, spin-polarised): 28 min on 16 vCPUs (AMD EPYC).", "r²SCAN+U single point with Berry-phase polarisation, 14 runs (32 atoms, 90 k-points, spin-polarised): 2.8 to 8.2 min each on 16 vCPUs (AMD EPYC), summing to 82 min.", "HSE06 single point (32 atoms, 18 k-points, spin-polarised): 84 s on 16 vCPUs (AMD EPYC).", "HSE06 DFPT permittivity and Born charges with their ground state (32 atoms, 18 k-points, spin-polarised): 45 min on 32 vCPUs (AMD EPYC).", "PBEsol+U single point (32 atoms, 24 k-points, spin-polarised): 31 s on 4 vCPUs (AMD EPYC).", "PBEsol+U single point, 2 runs (32 atoms, 120 k-points, spin-polarised): 16 to 20 s each on 16 vCPUs (AMD EPYC).", "PBEsol+U single point with band energies, 8 runs (32 atoms, 120 k-points, spin-polarised): from 22 s (bands at 10 k-points) to 52 s (bands at 72 k-points) on 16 vCPUs (AMD EPYC), summing to 4.7 min.", "PBEsol+U DFPT permittivity and Born charges with their ground state, 2 runs (32 atoms, spin-polarised): 5.6 min (18 k-points) and 10 min (48 k-points, 192-point k-mesh for the field's response in a reduced basis) on 16 vCPUs (AMD EPYC).", "PBEsol+U relaxation (32 atoms, 24 k-points, spin-polarised, 6 steps): 18 s on 16 vCPUs (AMD EPYC).", "PBEsol+U DFPT Γ-point phonons, permittivity and Born charges with their ground state (32 atoms, 48 k-points, 192-point k-mesh for the field's response in a reduced basis, spin-polarised): 49 min on 16 vCPUs (AMD EPYC).", "Together these used 73 vCPU-hours."]}}